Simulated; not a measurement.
{"formula": "SiO2", "space_group": "P3_221", "property": "point defect", "of": {"defect": "B on O's site"}, "method": {"name": "r²SCAN supercell at one k-point, searched from several starting structures in PBEsol, corrected for its size, and set against HSE06's band edges", "program": "VASP 6.6.1, with our DFT code for the band edges and the permittivity, and pydefect 0.10.1 for the correction", "known_error": "This sort of defect wasn't checked systematically, but donors' levels deeper than 0.1 eV were 0.4 eV from measured ones on average, and anion vacancies' 0.6 eV; formation energies were 0.5 eV off for Schottky and Frenkel pairs, nearly all in halides, and a like calculation of neutral oxygen vacancies was 0.8 eV off."}, "notes": ["Charges from +3 to −3 were calculated, in a supercell of 72 atoms whose images lie 9.8 Å apart. There, at one mean-value k-point, away from Γ, VASP relaxed 40 defect structures with PBEsol, and then, with r²SCAN, the best at each charge that the defect held. A relaxation stops, often at its first step in the second functional, once it is predicted to gain under 4 meV more in the first or 8 meV in the second, and that gain is counted. One that runs out of steps may have up to 50 meV left. The size correction (after Kumagai and Oba) uses a static permittivity of 4.4 to 4.6 by axis.", "The remaining notes are on the crystal's structure and ground state.", "The gap in r²SCAN is typically 20 to 30% too narrow, by our tests."], "caution": "Some of these results are doubtful; see the notes after them.", "structure": {"cell": {"a": 4.923, "c": 5.418}, "sites": [["Si", "3a", 0.4693, 0, "2/3"], ["O", "6c", 0.1448, 0.7315, 0.5483]], "relaxed_in": "r²SCAN", "starting_structure": "a measured one from the Crystallography Open Database"}, "values": {"stable_charges": null, "transition_levels": null, "formation_energy_with_fermi_level_at_valence_band_top_eV": null, "formation_energy_with_fermi_level_in_mid_gap_eV": null}, "ground_state": {"method": "r²SCAN", "program": "our DFT code", "energy_above_hull_meV_per_atom": 0, "magnetic_order": "none"}, "notes_on_the_results": {"notes": ["The band edges are HSE06's, by our DFT code, 7.8 eV apart. Aligned by the mean electrostatic potential, HSE06's valence-band top lies 0.88 eV below r²SCAN's, and its conduction-band bottom 0.30 eV above r²SCAN's, whose gap is 6.60 eV with the supercell's settings. Unless it is said below, a deep level stays put while those edges move, so its depth changes by that edge's shift.", "The defect's levels aren't settled, since at a charge of +3 and +1 the whole cell rearranged. Started from the same rearrangement, the perfect supercell gains nothing that matters in PBEsol, so the rearrangement is the defect's own, and reaches too far for this cell.", "The study goes on without counting those runs of the defect, so none of the numbers below is settled. As the Fermi level rises through the gap, the defect's charge goes from +3 to +1, then 0, then −2. (+3/+1) lies 2.35 eV above the valence-band top and 5.43 eV below the conduction-band bottom. It takes more than one electron at once, but there the charge +2 lies 0.08 eV higher, so near that a negative U isn't shown. (+1/0) lies 3.79 eV above the valence-band top and 3.99 eV below the conduction-band bottom. (0/−2) lies 5.65 eV above the valence-band top and 2.13 eV below the conduction-band bottom. It takes more than one electron at once (negative U), and there the charge −1 lies 0.23 eV higher.", "At a charge of −2, with one unpaired electron and 71% of the atoms' spin on one B, it has 3 Si at 1.89 to 1.92 Å, where O had 2 Si at 1.61 Å, and lies 0.5 Å off the site, and one Si atom has moved 1.2 Å towards the defect's site. At a charge of 0, with one unpaired electron and 81% of the atoms' spin on one B, it has 2 Si at 1.92 Å, where O had 2 Si at 1.61 Å, and lies 0.3 Å off the site. At a charge of +1, it has 1 O at 1.35 Å, where O had 2 Si at 1.61 Å (of which 2 Si are now 2.00 Å away), and lies 0.7 Å off the site, and one Si atom has moved 1.4 Å off its site. At a charge of +3, it has 3 O at 1.37 to 1.44 Å, where O had 2 Si at 1.61 Å (of which 2 Si are now 2.85 to 3.76 Å away), and lies 2.6 Å off the site, and 2 O atoms have moved 0.6 to 0.7 Å off their sites.", "Formation energy, not settled: 4.49 eV with the Fermi level in mid-gap (−3.99 eV at the valence-band top and 0.24 eV at the conduction-band bottom), under the conditions of growth that favour the defect most, with chemical potentials, counted from the elements at 0 K, of −0.12 eV for B and −4.53 eV for O, in equilibrium with elemental Si and solid B₆O from the Materials Project. Where the energy is below zero, the defect would form until it had moved the Fermi level.", "At a charge of +1 the defect can capture an electron from the conduction-band bottom, which frees 3.99 eV. Its luminescence isn't settled, since its levels aren't, so these numbers are only for information. The atoms then move, by 11.6 amu^½ Å in mass-weighted distance, and give 2.66 eV to phonons, so the emission peaks at 1.33 eV. Of that relaxation, 0.38 eV is the correction for the cell's size, mostly for the ions' polarisation beyond it. The motion and its forces are only those within the cell. By the forces that set off that motion, the phonons' mean energy is 70 meV, and so the Huang–Rhys factor is 38. That makes the band 1.02 eV wide at half its height in the cold, and 1.09 eV at 300 K. The two states' parabolas cross 0.17 eV up, which is the classical barrier to capture without light. Any error in HSE06's gap passes into these energies.", "At a charge of +3, +1 and −1 at least one starting structure didn't settle, or rearranged the whole cell, and is left out.", "These further numbers aren't settled. States at a charge of +3 and +1 aren't counted, since the whole cell rearranged. If they are counted, then by r²SCAN's own states, at +3, +2, +1, 0, −1, −2 and −3, (+3/+1) lies 2.45 eV above the valence-band top, and (+1/0) lies 3.54 eV below the conduction-band bottom. The formation energy in mid-gap is then 4.15 eV, under the conditions of growth that favour the defect most.", "No charge more positive than +3 was calculated, though it may reach one, so a level may be missing, and the formation energy too high. At a charge of +3 it has moved so far that it is really an interstitial beside a vacancy. Only the nearest neighbours are listed, so longer bonds may be left out.", "No functional gave this defect settled charges or levels, so there are none to compare. The defect wasn't calculated in DD-RSH-CAM."]}, "run_times": {"this_property": ["Our DFT code, r²SCAN single point (9 atoms, 5×5×5 k-mesh): 3 s on 4 vCPUs (AMD EPYC).", "Our DFT code, HSE06 single point with band energies (9 atoms, 4×4×4 k-mesh, bands at 3 k-points): 11 s on 16 vCPUs (AMD EPYC).", "Our DFT code, r²SCAN single point with band energies (9 atoms, 180 k-points, bands at 4 k-points): 4 s on 4 vCPUs (AMD EPYC).", "Our DFT code, r²SCAN DFPT Γ-point phonons, permittivity and Born charges with their ground state (9 atoms, 5×5×5 k-mesh, further k-points of its own for the field's response): 11 s on 16 vCPUs (AMD EPYC).", "pydefect, finite-size charge corrections, 45 runs: 2 to 4 s each on 4 vCPUs, summing to 2.1 min.", "Its runs, timed or not, include those on the perfect crystal, and any on an element, but not those behind its hull of competing phases."]}}